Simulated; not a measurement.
{"formula": "ZnAs2", "space_group": "P2_1/c", "property": "relaxed structure and ground state", "method": {"name": "revPBE", "program": "dft", "in_general": "The crystal is relaxed with density functional theory in a plane-wave PAW code, using revPBE, a GGA functional, with spin. DFT starts from a learned potential's guess (PET-MAD or PET-OMat) where that lies near the starting structure, and from the starting structure too where the guess goes far. A few collinear magnetic orders are tried wherever a moment survives, and the relaxation keeps the starting symmetry unless such an order lowers it. All this is at 0 K, for perfectly ordered crystals, without zero-point energy, spin–orbit coupling, a Hubbard U or long-range dispersion forces."}, "values": {"volume_Å3_per_atom": 24.82, "density_g_per_cm3": 4.8, "formation_energy_eV_per_atom": -0.139, "band_gap_eV": 0.27, "least_direct_gap_eV": 0.27, "magnetic_order": "none"}, "structure": {"cell": {"a": 9.467, "b": 7.856, "c": 8.206, "beta": 102.54}, "sites": [["Zn", "4e", 0.0797, 0.2487, 0.3941], ["Zn", "4e", 0.3882, 0.6005, 0.2231], ["As", "4e", 0.0682, 0.7449, 0.8926], ["As", "4e", 0.2378, 0.5127, 0.434], ["As", "4e", 0.243, 0.5091, 0.9355], ["As", "4e", 0.3842, 0.5758, 0.7195]], "relaxed_in": "revPBE", "starting_structure": "a measured one from the Crystallography Open Database", "before_relaxation": {"space_group": "P2_1/c", "cell": {"a": 9.287, "b": 7.691, "c": 8.01, "beta": 102.28}, "sites": [["Zn", "4e", 0.0809, 0.2479, 0.3957], ["Zn", "4e", 0.3925, 0.5963, 0.2207], ["As", "4e", 0.0691, 0.7468, 0.8919], ["As", "4e", 0.2401, 0.513, 0.4345], ["As", "4e", 0.2414, 0.5082, 0.9368], ["As", "4e", 0.3803, 0.5776, 0.7226]]}}, "measured": ["Measured at an unlisted temperature: a = 9.287 Å, b = 7.691 Å, c = 8.010 Å and β = 102.28° (Fleet, Acta Crystallographica B 30, 122, 1974; COD 2106677). The relaxed volume is 6.6% larger. In the measured cell, the relaxed fractional coordinates put every atom within 0.06 Å of its measured place."], "notes_on_the_results": {"notes": ["Relaxed ZnAs₂: space group P2_1/c, 24 atoms in the primitive cell, 24.82 Å³ per atom, 4.80 g/cm³", "Neighbours: Zn1 has 4 As at 2.46 to 2.54 Å [ZnAs₄ tetrahedron]. Zn2 has 4 As (1 at 2.52, 1 at 2.54 and 2 at 2.56 Å) [ZnAs₄ tetrahedron, angles 105 to 124°]. As1 has 2 As at 2.46 and 2.47 Å and 2 Zn at 2.46 and 2.47 Å. As2 has 2 As at 2.47 and 2.50 Å and 2 Zn at 2.54 and 2.56 Å. As3 has 2 As at 2.46 and 2.50 Å and 2 Zn at 2.53 and 2.56 Å. As4 has 2 As at 2.50 Å and 2 Zn at 2.52 and 2.54 Å.", "Formation energy: −0.139 eV per atom, from hcp Zn (space group P6_3/mmc) and grey As (space group R-3m).", "Magnetism: no moments survive from a start with parallel spins.", "Band gap (revPBE): 0.27 eV, direct, at Γ."]}, "run_times": {"this_calculation": ["The learned potential PET-MAD, first guess at the structure, which DFT may not use (24 atoms): 23 s on 4 vCPUs (AMD EPYC).", "revPBE single point, 4 runs (24 atoms): from 10 s (24 k-points, light settings) to 27 s (3×3×3 k-mesh, spin-polarised) on 4 vCPUs (AMD EPYC), summing to 77 s.", "revPBE single point (24 atoms, 96 k-points): 12 s on 16 vCPUs (AMD EPYC).", "revPBE relaxation (24 atoms, 36 k-points, 6 steps): 27 s on 16 vCPUs (AMD EPYC).", "revPBE single point with band energies, 2 runs (24 atoms, 40 k-points): 10 s (bands at 20 k-points) and 32 s (bands at 99 k-points) on 16 vCPUs (AMD EPYC).", "Together these used 28 vCPU-minutes."]}}